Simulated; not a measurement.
{"formula": "Hf3SnCN", "space_group": "P-3m1", "property": "optical response and colour of a metal", "method": {"name": "r²SCAN", "program": "dft", "known_error": "In our tests on 21 metals, its reflectance near 633 nm missed the measured one by 4 percentage points in the median, but by 19 to 28 in copper, TiN and AuAl₂, and in an earlier test by 38 in VN."}, "notes": ["The spectrum is that of independent particles, without local fields or spin–orbit coupling. The free electrons' damping isn't calculated, but taken as 0.1 eV. The transitions between bands are smeared by 0.1 eV, and their lifetimes, which would smooth peaks and dips, are left out.", "A reflectance is a flat surface's at normal incidence, and the colour is that of its mirror reflection in daylight. They and ε are means over polarisations. The film is free-standing and has that mean ε, and the sunlight is AM1.5G. The sphere is far smaller than the wavelength, and a value for a range is a mean over photon energy.", "The lowest plasmon is taken as the first energy at which ε₁ rises through zero with an ε₂ under 2, or under 5 if that zero is sharp. The strongest peak of energy loss can lie far higher. Over 8 eV ε₁ often grazes zero, so the plasmon can be many eV wide, and another zero could have counted. Its energy hasn't been tested against measurement."], "values": {"unscreened_plasma_energy_of_free_electrons_eV": 3.61, "least_unscreened_plasma_energy_over_polarisations_eV": 2.15, "polarisation_of_plasmon_and_onset": "across c", "lowest_plasmon_eV": 18.37, "interband_onset_eV": null, "reflectance_percent": {"450 nm": 50, "550 nm": 56, "633 nm": 59, "650 nm": 60}, "permittivity_at_633_nm": {"ε1": -2.9, "ε2": 25}, "interband_ε2": {"0.5 eV": 49, "0.75 eV": 50, "1 eV": 39, "1.25 eV": 31, "1.5 eV": 25, "2 eV": 24, "3 eV": 14, "5 eV": 8.2}, "plasmonic_quality_−ε1/ε2_at_633_nm": 0.11, "colour_CIELAB": {"L*": 80, "a*": 0, "b*": 5, "C*": 5}, "sunlight_absorbed_by_an_opaque_piece_percent": 42, "daylight_through_a_10_nm_film_percent": 21, "width_of_hyperbolic_range_eV": 0.0, "absorption_of_a_small_sphere_in_water_um2_per_um3": {"400 to 700 nm": 15, "700 to 1350 nm": 4.9}, "mean_interband_ε2_from_800_to_2500_nm": 38}, "structure": {"cell": {"a": 3.262, "c": 19.864}, "sites": [["Hf", "1a", 0, 0, 0], ["Hf", "1b", 0, 0, 0.5], ["Hf", "2d", "1/3", "2/3", 0.1291], ["Hf", "2d", "1/3", "2/3", 0.3698], ["Sn", "2c", 0, 0, 0.2503], ["C", "2d", "1/3", "2/3", 0.9306], ["N", "2d", "1/3", "2/3", 0.5632]], "relaxed_in": "r²SCAN", "starting_structure": "a calculated one from the Open Quantum Materials Database"}, "ground_state": {"method": "r²SCAN", "program": "dft", "energy_above_hull_meV_per_atom": 54, "magnetic_order": "none"}, "notes_on_the_results": {"notes": ["The free electrons' plasma energy is 3.61 eV (4.2 across c and 2.1 along c). The plasmon is given for light polarised across c, where the crystal conducts best. That polarisation's ε₁ first rises through zero at 0.61 eV, but with an ε₂ of 47 that is too damped to count as a plasmon. The lowest zero that is sharp, or has little loss, is the plasmon at 18.37 eV.", "For light polarised across c, the ε₂ of the transitions between bands is already over 1 at 0.3 eV, the lowest energy that is looked at, so no onset is given. A clear window, in which it stays under 1 just above the plasmon, is looked for only where the plasmon lies under 5 eV.", "At 633 nm, depending on the polarisation, it reflects 60% across c and 57% along c, a contrast of 4 points by the unrounded values.", "The absorption of a small sphere of it in water has no strong, clear peak between 0.5 and 5 eV, but rises to 55 μm² per μm³ by 5 eV. The sphere's plasmon needs ε₁ near −3.5 and a small ε₂.", "From 3.76 eV to 5.54 eV, ε₁ is negative for one polarisation and positive for another, and that is the widest of several such stretches. But to count as hyperbolic it has to be larger in size than ε₂ in both, and no such range is 0.05 eV wide. Within that stretch it comes nearest at 4.32 eV, where ε is −2.5 + 9.0i across c and 2.9 + 7.4i along c."]}, "run_times": {"this_property": ["r²SCAN single point with independent-particle optics (12 atoms, 441 k-points, 189 bands, k·p interpolation between the k-points): 4.5 min on 4 vCPUs (Intel Xeon)."]}}